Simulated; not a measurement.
{"formula": "YCo2Si", "space_group": "Cmcm", "property": "surface energy and work function", "of": {"face": "(0 0 1)", "termination": "YCo2Si, with YCo2Si at 1.91 Å beneath it as cut"}, "method": {"name": "r²SCAN on a slab", "program": "dft", "known_error": "In our r²SCAN tests on four faces of Fe and Ni, work functions were 0.25 to 1.0 eV too low, and Fe's mean surface energy matched measurement; other magnets' are untested."}, "notes": ["The slab was started in the crystal's magnetic order, and no other was tried at the face.", "The surface stress is rough: in our test on one face of a metal, it went from 0.8 to 1.9 N/m with the mesh and the thickness.", "The moments are sizes, for each element's outermost atoms, however deep those lie. Each is within a sphere whose radius is about 0.4 of its atom's shortest bond, so a change in that bond at the face changes the value by that alone.", "The cut breaks 18.6 Y–Co (2.95 to 3.10 Å), 12.4 Y–Si (3.00 to 3.01 Å), 9.3 Co–Co (2.22 to 2.73 Å) and 6.2 Co–Si (2.26 Å) bonds per nm², for the two new faces together.", "The slab is bare and stoichiometric. A learned potential (PET-OMat) chose its cut and starting positions, from which r²SCAN relaxed it. A reconstruction may have been missed, and no other thickness was tried.", "The remaining notes are on the crystal's structure and ground state.", "r²SCAN puts the magnetic metals Cr, Fe and Co too low in energy beside many of their compounds, so one that has been made can seem unstable, most of all where that element is among its competing phases.", "r²SCAN can give a metal moments that are too large, or that the real one lacks, and can choose the wrong order."], "caution": "The crystal's structure or ground state is in some doubt; see the notes after the results.", "structure": {"cell": {"a": 3.9, "b": 16.556, "c": 3.823}, "sites": [["Y", "4c", 0, 0.1019, 0.25], ["Co", "4c", 0, 0.4657, 0.25], ["Co", "4c", 0, 0.7505, 0.25], ["Si", "4c", 0, 0.3222, 0.25]], "relaxed_in": "r²SCAN", "starting_structure": "a calculated one from the Alexandria database", "slab": {"atoms": 48, "thickness_A": 11.5, "surface_cell": {"a": 7.8, "b": 8.5, "gamma": 76.8}}}, "values": {"surface_energy_J_per_m2": 1.98, "work_function_eV": 3.8, "tensile_surface_stress_averaged_over_directions_N_per_m": 1.1, "outer_atoms_move_out_from_slab_middle_A": {"Y": -0.07, "Co": {"least": -0.21, "greatest": 0.1}, "Si": 0.09}, "moment_within_spheres_of_topmost_atoms_μB": {"Co": {"least": 0.66, "greatest": 1.9}}, "their_moment_within_spheres_in_the_crystal_μB": {"Co": {"least": 0.13, "greatest": 1.39}}}, "ground_state": {"method": "r²SCAN", "program": "dft", "energy_above_hull_meV_per_atom": 21, "magnetic_order": "antiferromagnetic"}, "notes_on_the_results": {"notes": ["The remaining notes are on the crystal's structure and ground state.", "Learned potentials relaxed some other structures of this formula and put them higher, and DFT didn't calculate them, so one may still be lower."]}, "run_times": {"this_property": ["The learned potential PET-OMat, first guess at the structure, which DFT may not use (16 atoms): 10 s on 4 vCPUs (Intel Xeon).", "The learned potential PET-OMat, screening and relaxations of candidate slabs, 4 runs (at most 96 atoms): from 41 s (1 face) to 3.4 min (13 faces) on 16 vCPUs (AMD EPYC), summing to 5.8 min.", "r²SCAN relaxation in a fixed cell, 4 runs (spin-polarised, cell with vacuum): from 2.0 min (32 atoms, 50 k-points, 4 steps) to 36 min (64 atoms, 30 k-points, 7 steps) on 16 vCPUs (Intel Xeon), summing to 60 min.", "r²SCAN single point, 8 runs (spin-polarised): from 55 s (16 atoms, 840 k-points) to 17 min (96 atoms, 30 k-points, cell with vacuum) on 16 vCPUs, summing to 61 min.", "Together these used 34 vCPU-hours.", "These runs were for 4 cuts of its faces together."]}}